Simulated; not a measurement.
{"formula": "CsSbPo2", "space_group": "P2_1/c", "property": "point defect", "of": {"defect": "Al on Sb's site"}, "method": {"name": "HSE06 supercell at one k-point, with the atoms held where r²SCAN+rVV10 left them after a search in PBEsol, and corrected for its size", "program": "VASP 6.6.1, with our DFT code for the band gap and the permittivities, and pydefect 0.10.1 for the correction", "known_error": "This sort of defect wasn't checked systematically, but donors' levels deeper than 0.1 eV were 0.3 eV from measured ones on average, and anion vacancies' 0.5 eV."}, "notes": ["Charges from +2 to −2 were calculated, in a supercell of 48 atoms whose images lie 11.1 Å apart. There, at one mean-value k-point, away from Γ, VASP relaxed 15 defect structures with PBEsol, and then, with r²SCAN+rVV10, the best at each charge that the defect held. A relaxation stops, often at its first step in the second functional, once it is predicted to gain under 4 meV more in the first or 8 meV in the second, and that gain is counted. One that runs out of steps may have up to 50 meV left. The size correction (after Kumagai and Oba) uses a static permittivity of 10 to 34 by axis.", "This Al has no valence electron left to give once the defect's charge is 0, so at +2 the further holes are on the host's atoms. Only the nearest neighbours are listed, so longer bonds may be left out.", "The remaining notes are on the crystal's structure and ground state.", "Rough estimates, from structures that learned potentials relaxed, put some other structures of this formula higher, and DFT didn't calculate them.", "Nearly all the compounds of Po from which the hull is built are copies of like elements' compounds, so a missing competing phase is likelier than usual.", "The ground state's band edges weren't searched for again with spin–orbit coupling, so its gap with that may be too wide. The ground state's two gaps alone don't show whether spin–orbit coupling has inverted the bands.", "Without spin–orbit coupling, the gap in r²SCAN+rVV10 of a compound of Pb, Bi or Po can be far wider than the real one, as it is in PbTe and Bi₂Te₃.", "With spin–orbit coupling a gap in r²SCAN+rVV10 is usually too narrow, unless the bands are inverted, so it needn't be nearer the real one than the gap without."], "caution": "Some of these results are doubtful; see the notes after them.", "values": {"host_band_gap_eV": 0.75, "stable_charges": [2, 0], "transition_levels": [{"charges": "+2/0", "above_valence_band_eV": 0.24, "below_conduction_band_eV": 0.51}]}, "structure": {"cell": {"a": 7.769, "b": 11.117, "c": 8.245, "beta": 103.47}, "sites": [["Cs", "4e", 0.1905, 0.0479, 0.2784], ["Sb", "4e", 0.4099, 0.6716, 0.3715], ["Po", "4e", 0.1449, 0.7564, 0.5354], ["Po", "4e", 0.3229, 0.0782, 0.7883]], "relaxed_in": "r²SCAN+rVV10", "starting_structure": "a guess, made by putting other elements into another crystal's structure, with its cell estimated from like compounds, by learned potentials and a fit to DFT's volumes"}, "ground_state": {"method": "r²SCAN+rVV10", "program": "our DFT code", "energy_above_hull_meV_per_atom": 20, "magnetic_order": "none"}, "notes_on_the_results": {"notes": ["VASP then ran HSE06 on five of the defect's structures and on the perfect cell, with the atoms held. Those are the states that were stable in r²SCAN or might become so, and the hybrid hasn't tested any other charge. The valence-band top is the perfect cell's highest level, moved by r²SCAN's step from its k-point to the true top, and the gap of 0.7 eV is HSE06's by our DFT code. These values leave out spin–orbit coupling, which narrows the ground state's gap by 0.19 eV.", "As the Fermi level rises through the gap, the defect's charge goes from +2 to 0. (+2/0) lies 0.24 eV above the valence-band top and 0.51 eV below the conduction-band bottom. It takes more than one electron at once (negative U), and there the charge +1 lies 0.23 eV higher. No negative state was found to be stable in the gap (though the crossing (0/−1) lies only 0.36 eV inside the conduction band).", "Counting from the valence-band top, the study from r²SCAN+rVV10's energies, in the same gap, has (+2/0) at 0.21 eV.", "At a charge of 0, it has 4 Po at 2.66 to 2.82 Å, where Sb had 4 Po at 2.87 to 3.25 Å, and lies 0.9 Å off the site, and one Po atom has moved 1.3 Å towards the defect's site. At a charge of +2, it has 4 Po at 2.66 to 2.85 Å, where Sb had 4 Po at 2.87 to 3.25 Å, and lies 1.1 Å off the site, and 2 Po atoms have moved 1.0 to 1.1 Å towards the defect's site, and two Po have formed a bond of 3.04 Å.", "At a charge of +2 at least one starting structure didn't settle, or rearranged the whole cell, and is left out. That near the valence-band top, and at so high a charge, (+2/0) may not lie in the gap at all, given the error of the correction for the cell's size."]}, "run_times": {"this_property": ["Our DFT code, r²SCAN single point (16 atoms, 12 k-points): 47 s on 4 vCPUs (Intel Xeon).", "Our DFT code, r²SCAN single point (16 atoms, 60 k-points): 35 s on 16 vCPUs (Intel Xeon).", "Our DFT code, r²SCAN single point with band energies, 3 runs (16 atoms, 45 k-points): from 19 s (bands at 4 k-points) to 62 s (bands at 100 k-points) on 16 vCPUs (Intel Xeon), summing to 2.1 min.", "Our DFT code, HSE06 single point with band energies (16 atoms, 20 k-points, bands at 5 k-points): 4.0 min on 32 vCPUs (AMD EPYC).", "Our DFT code, r²SCAN DFPT Γ-point phonons, permittivity and Born charges with their ground state (16 atoms, 60 k-points): 2.4 h on 16 vCPUs (Intel Xeon).", "pydefect, finite-size charge corrections, 20 runs: 2 to 4 s each on 4 vCPUs (AMD EPYC), summing to 57 s.", "Its runs, timed or not, include those on the perfect crystal, and the semilocal search for the defect's structures."]}}